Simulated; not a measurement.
{"film": "TiSi", "face": "TiSi(210)", "precursor": "TiBr4", "co_reactants": ["SiH3CH3"], "about": "A calculated cycle of thermal atomic layer deposition (ALD), in growth on one face of the film itself, so it says nothing of nucleation on another material. Its values are calculated, and use a measurement only where they say so. The precursor and the process may never have been tried, and volatility wasn't calculated. * marks an adsorbed species, (g) a gas and (s) a solid. Formulas show which atoms are joined, and no multiple bonds.", "caveat": "In rev-vdW-DF2's tests of this slab with Cl, CO and an adatom, a finer k-mesh than the energies' moved an energy of adsorption by up to 0.005 eV (0.3%), a wider cell (where the site was the same) by 0.006 eV (0.4%), and more held layers by 0.03 eV (1.6%), where the percentages are of those energies' mean size.", "series": ["Thermal ALD on TiSi(210) with SiH3CH3, in which the metal's precursor changes", "Thermal ALD on TiSi(210) from TiBr4, in which the co-reactant changes", "Thermal ALD from TiBr4 and SiH3CH3, in which the film or its face changes"], "conditions": "TiBr4 at 10 Pa for 2 s, then SiH3CH3 at 100 Pa for 10 s, each followed by 5 s in vacuum.", "method": {"slab": "The slab was cut from the crystal at rev-vdW-DF2's lattice (a = 6.520, b = 3.632, c = 4.994 Å), and is 8.2 Å thick, with its lowest 56% of atoms held and Si outermost. In rev-vdW-DF2 it had the lowest surface energy of 38 endings of 9 low-index faces that aren't polar, each in its smallest cell, at chemical potentials midway between those of the film's equilibria with its two neighbouring solids.", "dft": "Plane-wave PAW DFT in our DFT code. Each adsorbed fragment and each step was calculated alone on a slab about 11 to 14 Å wide. Learned potentials proposed poses and paths, and rev-vdW-DF2 gave the structures and the adsorbates' harmonic vibrations. r²SCAN+rVV10, optB88-vdW and RPBE are single points on those. optB88-vdW is close kin to rev-vdW-DF2, so their agreement shows little. RPBE has no dispersion, and can leave a molecule unbound on those structures, which acts as a false barrier to its landing, so its kinetics means little for bulky precursors.", "network": "The steps were listed by rule: the loss of each ligand, the scissions of small fragments, chosen transfers of H and of ligands, and the ways to volatile products. A step outside that list may be faster. A metal complex or silane that any of our cycles doses is taken only in the pose in which it lands, even where a step makes it on the face. Some have a form that is lower by 0.2 to about 2 eV, so such a step can be far too slow. No step here joins C* to C2*, which can matter. ", "rates": "Harmonic transition-state theory, on the adsorbates' own modes less a saddle's lowest, with those under 50 cm⁻¹ raised to that, and ideal gases with their full entropy. There's no tunnelling, and equivalent paths count once. Diffusion and a molecule's landing in its adsorbed state are assumed to have no barrier. An atom joins or leaves a solid, with no barrier, as a bare adatom. On a flat face a lone one usually lies well above the solid, so the last ligand may leave more easily at a real step or island. A metal atom can also do so with one of the face's O, as at a kink, and in a further run with one halogen. Either can give etching, which may or may not be real. Where DFT's layers of a compound film's own elements, or of Al or Zn, gather into islands, atoms also pass straight between those and the solids, which can speed etching as well as growth, though a step's values are a lone adatom's. Other atoms first have to leave theirs.", "simulation": "Our own mean-field rate equations, with 15 sites a nm² and nothing fitted to measurements, ran from the clean face for up to 100 cycles. Residues can go on building up for thousands, so even a growth that isn't marked as still changing may later fall, or stop. By-products never return, one with a metal, Si or B but no C or H leaves no faster than its vapour pressure in that functional allows (where it isn't also a reactant, and the calculated solids and 100 Pa of O2 can make it up; RPBE's is often many powers of ten above the others', and can give false etching), and the face keeps its structure. In a cycle, residues stay on top and block the face, and a solid that their chemical potentials favour is only noted. The precursor was also run by itself, on the steps that all its cycles on this face share, and once more with its metal's carbides, nitrides, oxides and phosphides free to grow and one atomic layer of the film within reach. Any carbon of its own can also become graphite, with no barrier, in a third such run, and in no other. In those three its own O, and its N except on a nitride, are crowded as its other fragments are. No other solid has a surface of its own, so the model can miss the growth of an oxide that ends a real window. The cycles ended sooner only where they repeated exactly, or were very slow to integrate. Any others are marked as still changing if their deposit varied by over 5% plus 0.005 atoms a nm² in the last 30, unless they swing. A swing's mean can depend on the time steps. The metal and each calculated compound of the film's two elements can grow, with no barrier to nucleation or to mixing, though a bare metal atom reaches a compound only through its pure solid, and one atomic layer of the earlier film can react in each cycle, or in the whole of a reactant's run by itself. Many windows rest on that depth. Si or B that nothing takes up stays adsorbed, so its dose limits itself by assumption. Bare foreign adatoms that are under 1e-20 a site name no solid, unless the face also holds islands of them, or bare carbon chains.", "crowding": "A fragment's binding weakens as in DFT's layers of it, or of one with the same two or more atoms other than H, and steeply beyond the densest, which a small cell can make too sharp for a large ligand. Any other, and NH3, is raised by the layer's spreading pressure times its van der Waals footprint, and if it's volatile by at most its binding. Any attraction in DFT's layers is left out, unless single atoms gather into islands. A gas with a calculated vapour pressure counts as volatile above 1e-4 Pa, a sharp switch that can itself start or stop the growth. Only this cycle's own layers lend their curves, so another cycle on this face may crowd the same fragment differently. A molecule that may lie on top of the layer takes almost no room, so one that evaporates slowly can pile up past a layer. A metal complex's saddle is raised as its reactants are, and any other by the mean of its two sides. There are no hydrogen bonds between unlike species, so NH3 and H2O are hindered too much. In 5678 of our rev-vdW-DF2 calculations of a fragment or a saddle in a layer of another, made after this rule was chosen, the mean rise was 0.52 eV, and 0.80 eV by this rule, whose mean error was 0.50 eV (77% of the rises' mean size). 40% of those layers were of O, CO, Cl or F, and 75% on pure metals. A full layer can jam, since a step's products need their whole size in it, which can give a false lack of growth. Growth can be very sensitive to those sizes: making one residue 7% smaller cut one cycle's a hundredfold, and giving fragments that differ only in H their own sizes, in place of one, moved some onsets by over 200 K, in several functionals alike. The model also assumes that H crowds only H, that bare metal atoms crowd only each other, that a co-reactant's own O, N, halogen, Si, B, Al or Zn species crowd only each other (but for O beside a halide or oxide precursor), and that all the rest crowd each other. In DFT's layers those groups do crowd each other. The assumption stands in for a real layer's defects and for reactions on top of it, so the groups' amounts can add up to more than a real face holds. One further run has a single group."}, "checks_against_measurements": ["This model missed our pass mark against published processes (70% of each outcome right, and temperatures within 50 K, better than guessing their median and 75% in order). So did an earlier version, whose cases guided its changes. It ran at its own doses, on flat faces, and is fitted to no case, but wasn't built blind to any. Growth counted, self-limited or not, at any temperature that the paper tried, unless one foreign solid stayed favoured. The figures are rev-vdW-DF2's. Its new cases are too few for a pass. Of 6 processes that grew the metal, it grew it in 3, but all of those are just old cases with one more dose. In 6 that grew an oxide or a nitride, it grew no metal, but nothing else either. For 7 precursors, its temperatures of decomposition were a mean 219 K from the published ones (42% of the absolute temperature; +162 K with its sign), or 120 K (23%; +40 K) if their carbon can become graphite, against 85 K for guessing their median. Many of the published ones are only upper bounds, and one is disputed. On the old cases, which are no test of the changes, it grew the metal in 19 of the 24 that did (RPBE in 4, and rev-vdW-DF2 in 2 if every adsorbate crowds every other), and wrongly in 3 of the 11 that didn't. It was off by 78 K (16%; +58 K) in 18 lowest reported temperatures of growth, against 47 K for guessing, and by 267 K (50%; +255 K) in 8 of decomposition, or 126 K (24%; +37 K) with graphite, against 86 K. Temperatures outside 50 to 650 °C count as those ends, and without graphite 9 of the 15 precursors didn't decompose below 650 °C. Most of the processes that grew the metal burn the ligands of Ru, Rh or Ir, and none confirms the model's growth from a chloride, or of a silicide or an aluminide.", "The model also missed our pass mark on published processes for Co, Cu, Ni, Pt, W and four nitrides, with no silicide or aluminide among them. They were listed beforehand, but the model was then changed after runs on closely related cycles, and a few weren't calculated. In rev-vdW-DF2 it grew the metal in 13 of 15 that did (7 if every adsorbate crowds every other, and 4 in RPBE), though two of those were only a Cu precursor's own decomposition. The count stayed at 13 until more of nitrogen's steps were added, which made it 14, but that came after these results had been seen, so the gain is no test. It grew the metal in just 2 of 12 more that had been set aside as poorer tests. It grew a conducting nitride in 2 of 10 that did, and only from 450 °C. Of 28 that gave an oxide, another nitride or nothing, it wrongly grew the conductor in 11 (4 with that crowding), and nothing in 14. With O₂ or O₃ as the only co-reactant, all 12 processes of Co, Cu, Ni and W really gave oxides, but it gave the metal in 7. It was off by a mean 122 K (23% of the absolute temperature; +89 K with its sign) in 11 lowest reported temperatures of growth, most of all on the nitrides, against 79 K for guessing their median. In 11 temperatures of decomposition, many only bounds and none on Cu or Ni, it was off by 264 K (51%; +264 K), or 135 K (26%; +84 K) with graphite, against 66 K. Those figures count as 650 °C the 2 that didn't grow below that, and the 7 that didn't decompose (1 with graphite).", "Against the tabulated enthalpies of 26 whole reactions of 12 precursors (halides, carbonyls and RuO₄), for each molecule of precursor, the mean absolute error was 1.57 eV (47% of the mean size) in rev-vdW-DF2, 1.59 (47%) in r²SCAN+rVV10, 1.94 (57%) in optB88-vdW and 1.76 (52%) in RPBE. Every one was too far uphill in every method, so the methods' spread doesn't show this error. VASP repeated three of them in all but RPBE, and was a further 0.05 to 0.36 eV uphill (2% to 13% of the error). In rev-vdW-DF2, 93 differences between them of over 0.3 eV (5.1 on average) were 15% off, and 95% had the right sign. So rev-vdW-DF2 missed our pass mark (0.5 eV and 15%). For 3 that burn two precursors' ligands, the mean absolute error was 5.53 eV (8.9% of the mean size) in rev-vdW-DF2, 4.46 (7.1%) in r²SCAN+rVV10, 5.67 (9.1%) in optB88-vdW and 4.88 (7.8%) in RPBE. So rev-vdW-DF2 missed our pass mark (the same).", "Against 15 barriers of small molecules on Ru, Rh, Ir and NiAl, derived from measurements (three are those of functionals that match molecular beams, one of them RPBE), the mean absolute error was 0.41 eV (46% of the mean size) in rev-vdW-DF2, 0.50 (55%) in r²SCAN+rVV10, 0.35 (39%) in optB88-vdW and 0.16 (18%) in RPBE. On average rev-vdW-DF2 put the 7 from the gas 0.56 eV (77%) too low, the 5 splittings on the surface 0.29 eV (31%) too low and the 3 recombinations 0.28 eV (22%) too high. In rev-vdW-DF2, 29 differences between them of over 0.2 eV (0.87 on average) were 58% off, and 86% had the right sign. So rev-vdW-DF2 missed our pass mark (0.2 eV and 25%, with differences under 50% off and 85% right in sign). RPBE met it. Trends between faces are barely tested. No measured case had a halogen, a precursor or a large ligand, or was on Mo or a silicide.", "Against 9 binding energies of H, O and small molecules on Ru, Rh and Ir, derived from measurements, the mean absolute error was 0.33 eV (29% of the mean size) in rev-vdW-DF2, 0.49 (43%) in r²SCAN+rVV10, 0.33 (29%) in optB88-vdW and 0.29 (25%) in RPBE. In rev-vdW-DF2, all of them were too strong. RPBE's error is mostly that of NH₃ and two alkanes, which it binds too weakly or not at all. In rev-vdW-DF2, 7 differences between them of over 0.2 eV (0.61 on average) were 25% off, and 100% had the right sign. So rev-vdW-DF2 missed our pass mark (0.2 eV and 25%, with differences under 50% off and 85% right in sign). Trends between faces are barely tested. No measured case had a halogen, a precursor or a large ligand, or was on Mo or a compound."], "this_network": {"fragments": 48, "steps": {"with a saddle": 69, "with no saddle on their lowest proposed path": 1, "with an estimated top": 3, "dropped, since a fragment of theirs falls apart by itself": 1}, "layers": 11}, "how_steps_are_given": "Each functional's list is the reaction energy and the barrier (electronic, in eV), and log10 of the rate constant per second at 200, 300 and 400 °C. All are for the bare face, and count from reactants that lie apart, so crowding changes them. A rate is the constant times each reactant's coverage, and a landing's is for one site at its dose's pressure. The bonds and the prefactor are rev-vdW-DF2's, and the prefactor goes with the electronic barrier at 300 °C. The lists of fastest steps rank only scissions, chosen transfers and desorption, and not additions or most other reverse steps, which may be faster.", "cycle": {"simulation": "rev-vdW-DF2's at 400 °C", "outcome": "no growth of TiSi, with solid SiC favoured", "route": "A closed route for one unit of film, which doesn't run at any useful rate. It's pieced together from the commonest steps in any of that simulation's cycles, with a preference for taking up a co-reactant and for ordinary by-products.", "net": {"reaction": "TiBr4(g) + 3 SiH3CH3(g) → TiSi(s) + 2 SiBr2(g) + 3 H2(g) + 3 CH4(g)", "electronic energy, and free energy at 200, 300 and 400 °C with each gas at 1 bar, in eV": {"rev-vdW-DF2": [1.96, -0.3, -0.76, -1.22], "r²SCAN+rVV10": [2.67, 0.41, -0.04, -0.5], "optB88-vdW": [2.3, 0.04, -0.42, -0.87], "RPBE": [2.03, -0.23, -0.69, -1.15]}, "agreement": "The functionals agree on the sign at 300 °C, where they differ by up to 0.72 eV, or 151% of its mean size.", "by_other_methods": {"about": "Enthalpy at 298 K, partly from measurement. The gases and the solid's free atoms are in each method, in Gaussians, with rev-vdW-DF2's vibrations. The atoms condense by their elements' measured enthalpies of sublimation (CRC Handbook, 2000), and a compound forms from its elements in rev-vdW-DF2. It has no spin–orbit coupling, whose lowering of a heavy atom would put deposition further downhill. No rate or simulation uses it. Against the tabulated enthalpies of 12 reductions of gaseous halides and oxides by H₂, the mean absolute error was 0.46 eV (20% of the mean size) in ωB97M-V, 0.55 (23%) in ωB97M(2) and 0.35 (15%) in CCSD(T). So ωB97M-V missed our pass mark (0.5 eV and 15%). On the 26 reactions by which the slabs' methods were checked, the mean absolute error was 0.72 eV (21% of the mean size) in ωB97M-V, 0.85 (25%) in ωB97M(2) and 0.32 (9.4%) in CCSD(T). On the 3 that burn ligands, the mean absolute error was 1.68 eV (2.7% of the mean size) in ωB97M-V, 1.68 (2.7%) in ωB97M(2) and 0.32 (2.1%) in CCSD(T) (on the 1 that gave a value). No scored case had Rh or Ir.", "enthalpy_at_25_°C_eV": {"CCSD(T)": 1.93, "ωB97M-V": 1.19, "ωB97M(2)": 1.98}}}, "doses": [{"dose": "TiBr4", "sum": "TiBr4(g) + 3 Si* → TiSi(s) + 2 SiBr2(g)", "steps": [{"step": "TiBr4(g) → TiBr4*", "rev-vdW-DF2": [-2.52, 0.0, 3.6, 3.6, 3.5], "r²SCAN+rVV10": [-2.5, 0.0, 3.6, 3.6, 3.5], "optB88-vdW": [-2.49, 0.0, 3.6, 3.6, 3.5], "RPBE": [-0.67, 0.0, 3.6, 3.6, 3.5]}, {"step": "TiBr4* + Si* → TiBr3* + SiBr*", "rev-vdW-DF2": [0.0, 0.58, 6.0, 7.1, 7.8], "r²SCAN+rVV10": [0.0, 0.52, 6.6, 7.6, 8.3], "optB88-vdW": [-0.05, 0.55, 6.3, 7.3, 8.0], "RPBE": [-0.23, 0.41, 7.8, 8.5, 9.1], "bonds_at_the_saddle": "Ti–Br 3.29 Å, Br–Si 2.36 Å", "log10_prefactor": 12.2}, {"step": "TiBr3* → TiBr2* + Br*", "rev-vdW-DF2": [0.45, 0.48, 7.5, 8.4, 9.0], "r²SCAN+rVV10": [0.52, 0.59, 6.3, 7.4, 8.1], "optB88-vdW": [0.43, 0.5, 7.3, 8.2, 8.9], "RPBE": [0.29, 0.53, 6.9, 7.9, 8.6], "bonds_at_the_saddle": "Ti–Br 3.28 Å", "log10_prefactor": 12.6}, {"step": "TiBr2* → TiBr* + Br*", "rev-vdW-DF2": [1.06, 1.06, 2.0, 3.9, 5.2], "r²SCAN+rVV10": [0.96, 0.96, 3.3, 5.2, 6.4], "optB88-vdW": [1.02, 1.02, 2.7, 4.5, 5.7], "RPBE": [0.96, 0.96, 2.8, 4.6, 5.8], "bonds_at_the_saddle": "Ti–Br 3.99 Å", "log10_prefactor": 13.3}, {"step": "TiBr* → Ti* + Br*", "rev-vdW-DF2": [1.04, 1.07, 1.0, 3.0, 4.4], "r²SCAN+rVV10": [1.15, 1.2, -0.4, 1.8, 3.4], "optB88-vdW": [1.02, 1.08, 0.9, 2.9, 4.3], "RPBE": [1.06, 1.17, -0.1, 2.1, 3.6], "bonds_at_the_saddle": "Ti–Br 5.14 Å", "log10_prefactor": 12.4}, {"step": "Br* + Si* → SiBr*", "rev-vdW-DF2": [0.24, 0.3, 9.1, 9.7, 10.1], "r²SCAN+rVV10": [0.33, 0.41, 7.9, 8.7, 9.2], "optB88-vdW": [0.24, 0.32, 9.0, 9.6, 10.0], "RPBE": [0.3, 0.41, 8.0, 8.8, 9.3], "bonds_at_the_saddle": "Si–Br 2.83 Å", "log10_prefactor": 12.3}, {"step": "SiBr* + Br* → SiBr2*", "times": "2", "rev-vdW-DF2": [-0.05, 0.07, 11.9, 12.0, 12.1], "r²SCAN+rVV10": [-0.05, 0.13, 11.3, 11.5, 11.7], "optB88-vdW": [0.01, 0.1, 11.6, 11.8, 11.9], "RPBE": [0.04, 0.18, 10.7, 11.1, 11.3], "bonds_at_the_saddle": "Br–Si 3.13 Å", "log10_prefactor": 12.7}, {"step": "SiBr2* → SiBr2(g)", "times": "2", "rev-vdW-DF2": [2.7, 2.7, -10.9, -6.1, -2.7], "r²SCAN+rVV10": [2.84, 2.84, -12.3, -7.3, -3.7], "optB88-vdW": [2.65, 2.65, -10.3, -5.6, -2.3], "RPBE": [1.63, 1.63, 0.5, 3.3, 5.3], "log10_prefactor": 17.7}, {"step": "Ti* → Ti(s)", "reaction_energy_eV": {"rev-vdW-DF2": -1.12, "r²SCAN+rVV10": -0.99, "optB88-vdW": -1.12, "RPBE": -1.08}}, {"step": "Ti(s) + Si* → TiSi(s)", "reaction_energy_eV": {"rev-vdW-DF2": -1.76, "r²SCAN+rVV10": -1.96, "optB88-vdW": -1.72, "RPBE": -1.75}}]}, {"dose": "SiH3CH3", "sum": "3 SiH3CH3(g) → 3 H2(g) + 3 CH4(g) + 3 Si*", "steps": [{"step": "SiH3CH3(g) → SiH3CH3*", "times": "3", "rev-vdW-DF2": [-1.17, 0.0, 5.1, 5.0, 5.0], "r²SCAN+rVV10": [-1.23, 0.0, 5.1, 5.0, 5.0], "optB88-vdW": [-1.09, 0.0, 5.1, 5.0, 5.0], "RPBE": [-0.38, 0.0, 4.8, 4.3, 4.0]}, {"step": "SiH3CH3* → SiH2CH3* + H*", "times": "3", "rev-vdW-DF2": [-0.16, 0.26, 11.1, 11.5, 11.8], "r²SCAN+rVV10": [-0.18, 0.31, 10.6, 11.1, 11.4], "optB88-vdW": [-0.1, 0.28, 10.9, 11.3, 11.6], "RPBE": [-0.12, 0.3, 10.7, 11.2, 11.5], "bonds_at_the_saddle": "Si–H 2.15 Å", "log10_prefactor": 13.8}, {"step": "SiH2CH3* → SiHCH3* + H*", "times": "3", "rev-vdW-DF2": [0.13, 0.26, 11.1, 11.5, 11.8], "r²SCAN+rVV10": [0.16, 0.3, 10.6, 11.1, 11.4], "optB88-vdW": [0.15, 0.29, 10.7, 11.2, 11.5], "RPBE": [0.17, 0.28, 10.8, 11.3, 11.6], "bonds_at_the_saddle": "Si–H 2.00 Å", "log10_prefactor": 13.8}, {"step": "SiHCH3* → SiCH3* + H*", "times": "3", "rev-vdW-DF2": [0.36, 0.61, 7.9, 8.9, 9.6], "r²SCAN+rVV10": [0.44, 0.66, 7.4, 8.5, 9.3], "optB88-vdW": [0.4, 0.64, 7.6, 8.7, 9.4], "RPBE": [0.61, 0.64, 6.5, 7.6, 8.4], "bonds_at_the_saddle": "Si–H 2.11 Å", "log10_prefactor": 14.2}, {"step": "SiCH3* → CH3* + Si*", "times": "3", "rev-vdW-DF2": [0.26, 0.96, 3.7, 5.5, 6.7], "r²SCAN+rVV10": [0.27, 1.02, 3.1, 5.0, 6.3], "optB88-vdW": [0.32, 0.95, 3.9, 5.6, 6.8], "RPBE": [0.36, 0.92, 4.2, 5.9, 7.0], "bonds_at_the_saddle": "C–Si 2.72 Å", "log10_prefactor": 13.9}, {"step": "CH3* + H* → CH4*", "times": "3", "rev-vdW-DF2": [-0.4, 0.74, 6.3, 7.7, 8.6], "r²SCAN+rVV10": [-0.43, 0.77, 5.9, 7.4, 8.4], "optB88-vdW": [-0.48, 0.7, 6.7, 8.0, 8.9], "RPBE": [-0.74, 0.55, 8.2, 9.3, 10.0], "bonds_at_the_saddle": "C–H 1.69 Å", "log10_prefactor": 14.1}, {"step": "CH4* → CH4(g)", "times": "3", "rev-vdW-DF2": [0.25, 0.25, 12.0, 12.2, 12.4], "r²SCAN+rVV10": [0.29, 0.29, 11.5, 11.9, 12.1], "optB88-vdW": [0.27, 0.27, 11.7, 12.1, 12.3], "RPBE": [-0.12, 0.0, 13.0, 13.1, 13.1], "log10_prefactor": 14.4}, {"step": "2 H* → H2*", "times": "3", "rev-vdW-DF2": [0.11, 0.74, 6.3, 7.6, 8.5], "r²SCAN+rVV10": [0.14, 0.79, 5.8, 7.2, 8.2], "optB88-vdW": [0.07, 0.74, 6.3, 7.6, 8.6], "RPBE": [-0.01, 0.69, 6.8, 8.0, 8.9], "bonds_at_the_saddle": "H–H 1.36 Å", "log10_prefactor": 14.1}, {"step": "H2* → H2(g)", "times": "3", "rev-vdW-DF2": [0.38, 0.38, 11.3, 11.9, 12.2], "r²SCAN+rVV10": [0.42, 0.42, 10.9, 11.5, 12.0], "optB88-vdW": [0.36, 0.36, 11.6, 12.1, 12.4], "RPBE": [0.17, 0.17, 13.0, 13.1, 13.1], "log10_prefactor": 15.2}]}]}, "competing_reactions": {"fastest_steps_of_each_reactant_and_ligand": {"TiBr4*": [{"step": "TiBr4* → TiBr3* + Br*", "rev-vdW-DF2": [-0.24, 0.13, 11.1, 11.4, 11.6], "r²SCAN+rVV10": [-0.33, 0.05, 12.0, 12.1, 12.2], "optB88-vdW": [-0.29, 0.08, 11.7, 11.8, 11.9], "RPBE": [-0.53, 0.0, 12.5, 12.5, 12.6], "bonds_at_the_saddle": "Ti–Br 3.24 Å", "log10_prefactor": 12.5}, {"step": "TiBr4* + Si* → TiBr3* + SiBr*", "values": "as above"}, {"step": "TiBr4* + SiH3* → TiBr3* + SiH3Br*", "rev-vdW-DF2": [-0.07, 0.75, 4.7, 6.2, 7.2], "r²SCAN+rVV10": [-0.14, 0.82, 3.9, 5.5, 6.6], "optB88-vdW": [-0.07, 0.7, 5.3, 6.6, 7.6], "RPBE": [-0.29, 0.73, 4.9, 6.3, 7.3], "bonds_at_the_saddle": "Ti–Br 3.58 Å, Br–Si 3.03 Å", "log10_prefactor": 12.8}, {"step": "TiBr4* → TiBr4(g)", "rev-vdW-DF2": [2.52, 2.52, -8.7, -4.2, -1.1], "r²SCAN+rVV10": [2.5, 2.5, -8.5, -4.0, -0.9], "optB88-vdW": [2.49, 2.49, -8.4, -3.9, -0.8], "RPBE": [0.67, 0.67, 11.1, 12.1, 12.8], "log10_prefactor": 18.0}], "SiH3CH3*": [{"step": "SiH3CH3* → SiH2CH3* + H*", "values": "as above"}, {"step": "SiH3CH3* → SiH3CH3(g)", "rev-vdW-DF2": [1.17, 1.17, 4.7, 6.8, 8.2], "r²SCAN+rVV10": [1.23, 1.23, 4.2, 6.3, 7.8], "optB88-vdW": [1.09, 1.09, 5.6, 7.5, 8.8], "RPBE": [0.38, 0.38, 13.0, 13.1, 13.1], "log10_prefactor": 17.1}, {"step": "SiH3CH3* → SiH3* + CH3*", "rev-vdW-DF2": [0.37, 1.14, 0.8, 2.8, 4.3], "r²SCAN+rVV10": [0.38, 1.21, 0.1, 2.3, 3.8], "optB88-vdW": [0.44, 1.2, 0.2, 2.4, 3.9], "RPBE": [0.62, 1.35, -1.4, 1.1, 2.8], "bonds_at_the_saddle": "C–Si 2.27 Å", "log10_prefactor": 12.9}]}, "the_precursor_alone": {"about": "One dose and purge of the precursor on the clean face at 400 °C, in rev-vdW-DF2's simulation.", "gases_given_off_less_taken_up_per_nm2": {"TiBr4(g)": -1.7, "TiBr3(g)": 0.56}, "left_on_each_nm2": {"Br*": 1.7, "TiBr3*": 1.1, "Si*": 0.32}, "one_of_its_routes": "TiBr4(g) → TiBr3* + Br*", "steps": [{"step": "TiBr4(g) → TiBr4*", "values": "as above"}, {"step": "TiBr4* → TiBr3* + Br*", "values": "as above"}]}, "by_thermodynamics": {"about": "Each reactant's most favourable overall reaction by itself or with the film, whatever its rate, among the calculated solids and this network's gases, by rev-vdW-DF2's free energy at 300 °C.", "TiBr4": "none", "SiH3CH3": {"reaction": "3 TiSi(s) + SiH3CH3(g) → 2 TiSi2(s) + TiC(s) + 3 H2(g)", "electronic energy, and free energy at 200, 300 and 400 °C with each gas at 1 bar, in eV": {"rev-vdW-DF2": [-0.01, -1.32, -1.52, -1.72], "r²SCAN+rVV10": [0.28, -1.02, -1.22, -1.43], "optB88-vdW": [0.23, -1.08, -1.27, -1.48], "RPBE": [0.69, -0.61, -0.81, -1.02]}, "agreement": "The functionals agree on the sign at 300 °C, where they differ by up to 0.71 eV, or 59% of its mean size."}}, "decomposition_in_the_gas": {"method": "Single points in Gaussian bases in our DFT code, on PBE0-D3(BJ) structures, for the single steps that a search with the learned potential OrbMol-v2 found likeliest. Saddles have transition-state theory's rates, and bonds that break without one a ceiling, from rejoining at every collision. The rates are for 10 Pa of the vapour in 100 Pa of N2, and are forward ones alone, so less is lost where the products rejoin. Surfaces, chains and routes of several steps aren't counted, and can be far faster. Against 5 measured rates of silanes' and aluminium alkyls' eliminations at high pressure, the rates were off by a mean factor of 18.1 in ωB97M-V, 19.8 in PBE0-D3(BJ) and 86.0 in r²SCAN-D4. As free-energy barriers, in ωB97M-V, 8 differences between them of over 0.2 eV (0.68 on average) were 29% off, and 100% had the right sign. So ωB97M-V missed our pass mark (tenfold, with differences under 50% off and 85% right in sign). No transition metal's rate was checked, nor the slowing at low pressure. These rates aren't in the simulation.", "TiBr4": {"fastest_at_400_°C": "TiBr4 → TiBr3 + Br", "doubts": ["Some of these results are doubtful; see the notes after them."], "log10 of a ceiling on the calculated channels' forward rate per second at 200, 300 and 400 °C": {"ωB97M-V": [-13.8, -9.1, -5.9], "PBE0-D3(BJ)": [-16.9, -11.6, -7.9], "r²SCAN-D4": [-20.5, -14.4, -10.3], "ωB97M(2)": [-18.9, -13.2, -9.3], "CCSD(T)": [-18.2, -12.6, -8.8]}, "notes_on_the_results": {"doubts": ["ωB97M-V's energy of TiBr4 → TiBr3 + Br is 44 kJ/mol below CCSD(T)'s 334 (both electronic), so the main value is unsure."]}}, "SiH3CH3": {"fastest_at_400_°C": "SiH3CH3 → SiHCH3 + H2", "doubts": ["This molecule is one of the check's. At 915 °C and high pressure, ωB97M-V's rate for single molecules is 1.8 times too slow."], "log10 of the calculated channels' forward rate per second at 200, 300 and 400 °C": {"ωB97M-V": [-14.1, -9.2, -5.7], "PBE0-D3(BJ)": [-12.9, -8.2, -4.9], "r²SCAN-D4": [-12.6, -7.9, -4.7], "ωB97M(2)": [-15.1, -10.0, -6.4], "CCSD(T)": [-14.6, -9.5, -6.0]}}}}, "simulated_growth": {"about": "Simulated every 25 °C. Growth is the metal's atoms a nm² in the last cycle, and counts from 0.15. It's unlimited, as in chemical vapour deposition, if it's over 30 or if a dose of the precursor by itself still deposits over a quarter as much after 200 to 1,900 s of it, on the shared steps, which lack any traps or routes that this cycle's add. That deposit may then still be changing, by tenfold or more. What one reactant deposits otherwise is named at about that share, and etching is a net loss of the metal. Such rates assume an endless supply of gas. Self-limited growth needn't be saturated, since the cycle may clear the residues that stop a reactant by itself. A window is where growth is self-limited, the metal's share of the deposit is within 9 at.% of the film's, the precursor doesn't go on depositing with its residues, and no foreign solid is named. One is named only if it's favoured at the end of every dose (in unlimited growth, of the precursor's), among the elements and the incomplete set of compounds, nearly all binary, that were calculated. The face also has to hold over one atom a nm² of each of its foreign elements, even if only in whole ligands, so a solid may be favoured within a window too. Of several, the one that gains most for each of its atoms is named, though another may be more stable. Where the cycles swing, and no solid passes that test in all of them, one that passes it in over half of them is named. All four functionals put every checked deposition from a halide, a carbonyl or RuO4 too far uphill, by about half of its enthalpy's mean size, so a lack of growth, or etching, may be false even where they agree.", "rev-vdW-DF2": {"outcomes": {"50 to 100 °C": "no growth of TiSi, with solid C favoured", "125 to 425 °C": "no growth of TiSi, with solid SiC favoured", "450 to 525 °C": "no growth of TiSi, with solid C favoured", "550 to 600 °C": "no growth of TiSi, with solid C favoured; a dose converts or removes nearly all of the main solid within reach, so the amounts may depend on that assumed depth", "625 to 650 °C": "etching, with solid C favoured; a dose converts or removes nearly all of the main solid within reach, so the amounts may depend on that assumed depth"}, "°C": [100, 150, 200, 250, 300, 350, 400], "Ti in a cycle": [0, 0, 0, 0, 0, 0, 0], "Si in a cycle": [0, 0, 0, 0, 0, 0, 0], "Ti from the precursor alone": [0, 0, 0, 0, 0, 0, -0.0094], "at_400_°C_where_the_cycles_give_no_growth": {"left_on_each_nm2": {"Si*": 15, "C2*": 4.1}}}, "r²SCAN+rVV10": {"outcomes": {"50 °C": "no growth of TiSi, with solid TiC favoured", "75 °C": "no growth of TiSi, with solid C favoured", "100 °C": "no growth of TiSi, with solid SiC favoured", "125 °C": "no growth of TiSi, with solid C favoured", "150 to 400 °C": "no growth of TiSi, with solid SiC favoured", "425 to 500 °C": "no growth of TiSi, with solid C favoured", "525 to 575 °C": "no growth of TiSi, with solid C favoured; a dose converts or removes nearly all of the main solid within reach, so the amounts may depend on that assumed depth", "600 to 650 °C": "etching, with solid C favoured; a dose converts or removes nearly all of the main solid within reach, so the amounts may depend on that assumed depth"}, "°C": [100, 150, 200, 250, 300, 350, 400], "Ti in a cycle": [0, 0, 0, 0, 0, 0, 0], "Si in a cycle": [0, 0, 0, 0, 0, 0, 0], "Ti from the precursor alone": [0, 0, 0, 0, 0, -0.008, -0.037], "still_changing_in_the_last_cycle": "100 °C", "at_400_°C_where_the_cycles_give_no_growth": {"left_on_each_nm2": {"Si*": 15, "C2*": 4.1}}}, "optB88-vdW": {"outcomes": {"50 °C": "no growth of TiSi, with solid SiC favoured", "75 to 100 °C": "no growth of TiSi, with solid C favoured", "125 to 325 °C": "no growth of TiSi, with solid SiC favoured", "350 to 450 °C": "no growth of TiSi, with solid C favoured", "475 to 575 °C": "no growth of TiSi, with solid C favoured; a dose converts or removes nearly all of the main solid within reach, so the amounts may depend on that assumed depth", "600 to 650 °C": "etching, with solid C favoured; a dose converts or removes nearly all of the main solid within reach, so the amounts may depend on that assumed depth"}, "°C": [100, 150, 200, 250, 300, 350, 400], "Ti in a cycle": [0, 0, 0, 0, 0, 0, 0], "Si in a cycle": [0, 0, 0, 0, 0, 0, 0], "Ti from the precursor alone": [0, 0, 0, 0, 0, 0, -0.019], "still_changing_in_the_last_cycle": "75 °C", "at_400_°C_where_the_cycles_give_no_growth": {"left_on_each_nm2": {"Si*": 14, "C2*": 4.0, "Br*": 0.12}, "most_limiting_step": "C2H2* → C2H2(g), in the dose and purge of SiH3CH3. Its barrier on the bare face is 2.46 eV. Made ten times faster both ways, it raises the growth a few cycles later from -3e-08 to 1.8e-05, the most of 52 tried that pile up no residue. Over the last 20 of 200 more cycles the mean growth is 1.8e-05 with that haste, and -3.1e-08 without."}}, "RPBE": {"outcomes": {"50 to 100 °C": "no growth of TiSi, with solid C favoured", "125 °C": "no growth of TiSi, with solid SiC favoured", "150 to 375 °C": "no growth of TiSi", "400 to 425 °C": "no growth of TiSi; a dose converts or removes nearly all of the main solid within reach, so the amounts may depend on that assumed depth", "450 to 650 °C": "etching; a dose converts or removes nearly all of the main solid within reach, so the amounts may depend on that assumed depth"}, "°C": [100, 150, 200, 250, 300, 350, 400], "Ti in a cycle": [0, 0, 0, 0, 0, 0, 0], "Si in a cycle": [0, 0, 0, 0, 0, 0, 0], "Ti from the precursor alone": [0, 0, 0, 0, 0, -0.051, "etches all within reach"], "still_changing_in_the_last_cycle": "50 °C", "where_the_layer_swings_from_cycle_to_cycle_so_that_the_last_ones'_mean_is_given": "175 °C", "at_400_°C_where_the_cycles_give_no_growth": {"left_on_each_nm2": {"Si*": 14, "Br*": 0.26}}}, "rev-vdW-DF2, if every adsorbate crowds every other": {"50 to 125 °C": "no growth of TiSi, with solid C favoured", "150 to 550 °C": "no growth of TiSi", "575 to 650 °C": "etching; a dose converts or removes nearly all of the main solid within reach, so the amounts may depend on that assumed depth"}, "rev-vdW-DF2, if a metal atom can join or leave the film with one halogen, as at a kink": {"50 to 100 °C": "no growth of TiSi, with solid C favoured", "125 to 425 °C": "no growth of TiSi, with solid SiC favoured", "450 to 525 °C": "no growth of TiSi, with solid C favoured", "550 to 650 °C": "etching, with solid C favoured; a dose converts or removes nearly all of the main solid within reach, so the amounts may depend on that assumed depth"}}, "one_simulated_cycle": {"about": "Cycle 16 of rev-vdW-DF2's simulation at 400 °C, on each nm². Only the largest amounts are given.", "doses": [{"dose": "TiBr4", "gases_given_off_less_taken_up": {"TiBr4(g)": -0.13, "TiBr3(g)": 0.13, "SiBr2(g)": 0.058}, "left_after_its_purge": {"Si*": 15, "C2*": 4.1}, "change_in_solids": {}}, {"dose": "SiH3CH3", "gases_given_off_less_taken_up": {"H2(g)": 0.14, "SiH3CH3(g)": -0.059, "C2H2(g)": 0.029, "HBr(g)": 0.012}, "left_after_its_purge": {"Si*": 15, "C2*": 4.1}, "change_in_solids": {}}]}, "simulated_window_up_to_400_°C": {"rev-vdW-DF2": "none", "r²SCAN+rVV10": "none", "optB88-vdW": "none", "RPBE": "none", "agreement": "No functional has one.", "rev-vdW-DF2, if every adsorbate crowds every other": "none", "rev-vdW-DF2, if a metal atom can join or leave the film with one halogen, as at a kink": "none"}}